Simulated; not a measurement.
{"formula": "BN", "space_group": "F-43m", "property": "a dopant's or impurity's charge states, levels and formation energy", "of": {"defect": "Zn on B's site"}, "series": ["Guests on B's site in BN (F-43m)", "Zn on B's site in different crystals"], "results": {"r²SCAN": {"method": {"name": "r²SCAN supercell at one k-point, searched from several starting structures in PBEsol, corrected for its size, and set against HSE06's band edges, with the energies of the states that are stable or nearly so from a larger supercell of 280 atoms", "program": "VASP 6.6.1 for the supercells and the alignment of the band edges, and our DFT code for the host's permittivities, gap in HSE06 and competing phases, with our own scripts for the search, the relaxations and the size correction", "known_error": "As it's run here, 23 levels of single acceptors were 0.20 eV from measured ones on average, or 48% of their mean depth, and mostly too deep. It gave no value for 1 more, which may be the harder ones. The tests of the method as it's run here weren't blind: the calculation, and our rules for which values count, were refined after results on those cases had been seen, though nothing was fitted to them. With earlier builds and no larger supercell, a blind test missed our pass mark on 15 acceptors, whose depths were 0.20 eV from measured ones on average (75% of the mean depth), and mostly too large. Formation energies were checked only for 8 interstitial 3d metals in Si, and were 0.43 eV (16%) from measured ones on average, and mostly too low.", "formation_energies": "They are VASP's, all lowered by 0.17 eV, which is our DFT code's difference from it on single points at a charge of −1, each with its own elements. That is because VASP's PAW files here are lighter."}, "values": {"host_band_gap_in_HSE06_eV": 5.79, "stable_charges": null, "transition_levels": [{"charges": "0/-1", "above_valence_band_eV": null, "below_conduction_band_eV": null}], "formation_energy_with_fermi_level_at_valence_band_top_eV": {"0": null, "-1": 7.13}, "formation_energy_with_fermi_level_in_mid_gap_eV": 4.24, "growth_for_these_energies": {"favours_the_defect": "most", "chemical_potentials_from_elements_at_0_K_eV": {"Zn": 0.0, "B": -1.6}, "in_equilibrium_with": ["N₂ gas at 1000 K and 1 bar", "elemental Zn"]}}, "bader_charges": {"method": "Bader's partition of r²SCAN's density in our DFT code, on VASP's structures and spins, in units of e. They are usually much smaller than formal charges.", "by_the_cell's_charge": {"+1": {"guest": 1.22, "atom_that_it_replaces": 2.26, "nearest_neighbours": [{"element": "N", "count": 4, "mean_charge": -2.02, "in_the_perfect_crystal": -2.26}]}, "−1": {"guest": 1.14, "atom_that_it_replaces": 2.26, "nearest_neighbours": [{"element": "N", "count": 4, "mean_charge": -2.21, "in_the_perfect_crystal": -2.26}]}}}, "second_code": {"method": "Our DFT code repeated the stable states in r²SCAN as single points on VASP's structures and spins, with its own PAW files and its own energies of the elements. It then searched each for a lower electronic state, with the spin free and the atoms held. The structures, the band edges, any change in a larger supercell and any hydrogen-like estimate are taken from the first calculation, so those aren't checked.", "formation_energy_from_the_elements_in_mid_gap": {"VASP_eV": 6.0, "dft_eV": 5.83, "difference_as_percent": -2.8}, "search_by_charge": {"+1": "It found no state more than 0.05 eV lower.", "−1": "It found no state more than 0.05 eV lower."}}}, "HSE06": {"method": {"name": "HSE06 supercell at one k-point, with the atoms relaxed from where r²SCAN left them after a search in PBEsol, and also from where the other hybrid did, and corrected for its size, with r²SCAN's changes of energy in a larger supercell of 280 atoms", "program": "Our DFT code, after the semilocal runs in VASP 6.6.1, with our own scripts for the search, the relaxations and the size correction", "known_error": "As it's run here, 22 levels of single acceptors were 0.12 eV from measured ones on average, or 29% of their mean depth. It gave no value for 2 more, which may be the harder ones. The tests of the method as it's run here weren't blind: the calculation, and our rules for which values count, were refined after results on those cases had been seen, though nothing was fitted to them."}, "values": {"host_band_gap_eV": 5.79, "stable_charges": null, "transition_levels": [{"charges": "+1/-1", "above_valence_band_eV": null, "below_conduction_band_eV": null}]}}, "DD-RSH-CAM": {"method": {"name": "DD-RSH-CAM supercell at one k-point, with the atoms relaxed from where r²SCAN left them after a search in PBEsol, and corrected for its size, with r²SCAN's changes of energy in a larger supercell of 280 atoms", "program": "Our DFT code, after the semilocal runs in VASP 6.6.1, with our own scripts for the search, the relaxations and the size correction", "known_error": "As it's run here, 20 levels of single acceptors were 0.53 eV from measured ones on average, or 122% of their mean depth, and mostly too deep. We count that as a miss. It gave no value for 4 more, which may be the harder ones. The tests of the method as it's run here weren't blind: the calculation, and our rules for which values count, were refined after results on those cases had been seen, though nothing was fitted to them."}, "values": {"host_band_gap_eV": 6.54, "stable_charges": null, "transition_levels": [{"charges": "+1/-1", "above_valence_band_eV": null, "below_conduction_band_eV": null}]}}}, "agreement": "No functional gave this defect settled charges or levels, so there are none to compare.", "formation_energy_from_the_elements_in_mid_gap": {"about": "The guest comes from its element at 0 K, and any atom that it replaces returns to its own, so no compound limits their chemical potentials. The Fermi level is in the middle of HSE06's gap, and each method has its own lowest charge there. The elements have r²SCAN's structures and magnetic orders in each method, but for weak moments and moves worth under 0.05 eV, and any change that r²SCAN found in a larger supercell is added in each. Unless it's noted otherwise, the r²SCAN and rev-vdW-DF2 values are VASP's, shifted by our DFT code's difference from it on single points in r²SCAN. The HSE06 value comes from the same code and supercells as its levels, with no dispersion forces. The rev-vdW-DF2 value comes from single points in VASP on r²SCAN's structures and spins, at each charge within 0.5 eV of the lowest in r²SCAN. HSE06's and rev-vdW-DF2's formation energies haven't been checked against measurements.", "r²SCAN": {"program": "VASP, shifted towards our DFT code", "charge": -1, "energy_eV": 5.83}, "HSE06": {"program": "our DFT code", "charge": -1, "energy_eV": 5.86, "by_charge_with_fermi_level_at_valence_band_top_eV": {"−1": 8.75}}, "rev-vdW-DF2": {"program": "VASP, shifted towards our DFT code", "charge": -1, "energy_eV": 5.91}, "agreement": {"on_the_sign": "they agree", "spread_eV": 0.08, "spread_as_percent_of_the_mean_size": 1}}, "explaining_quantities": {"about": "These are for the first supercell, and the charges that came out stable, except those whose energy is only an estimate. Each functional relaxes from the last one's structure, and stops once it's predicted to gain under 8 meV more (16 in r²SCAN, after its first step), so distances may be a few hundredths of an Å off its own minimum, or still the last one's. One k-point can split bonds that should be equal, by as much as 6% for a soft centre in a narrow gap, and so a splitting of that size doesn't show a real distortion. A guest's move off its site may be false too. Orbitals are Kohn–Sham ones at the supercell's one k-point, which misses the band edges, and count from that functional's own valence-band top with no correction for the cell's charge, so they aren't transition levels. The nearest atoms needn't all be bonded.", "host_band_edges_on_r²SCAN's_structure_with_the_mean_potentials_aligned": {"r²SCAN": {"valence_band_top_eV": 0.0, "conduction_band_bottom_eV": 4.98}, "HSE06": {"valence_band_top_eV": -0.7, "conduction_band_bottom_eV": 5.09}}, "host_static_permittivity_in_r²SCAN_principal_values": [6.9, 6.9, 6.9], "r²SCAN": {"moments_and_shares": "within VASP's atomic spheres", "nearest_atoms_of_the_replaced_atom_Å": {"N": [1.56, 1.56, 1.56, 1.56]}, "by_charge": {"+1": {"is_settled": false, "no_atom_moved_in_this_functional": true, "nearest_atoms_Å": {"N": [1.81, 1.81, 1.82, 1.82]}, "guest_off_its_site_Å": 0.01, "largest_move_of_a_host_atom_Å": 0.25, "the_cell's_moment_μB": 2, "moment_on_the_guest_μB": 0.21, "highest_filled_orbital": {"eV": -0.1, "percent_on_the_guest": 3}, "lowest_empty_orbital": {"eV": 0.1, "percent_on_the_guest": 17}}, "-1": {"is_settled": false, "no_atom_moved_in_this_functional": true, "nearest_atoms_Å": {"N": [1.81, 1.81, 1.81, 1.81]}, "guest_off_its_site_Å": 0.0, "largest_move_of_a_host_atom_Å": 0.25, "the_cell's_moment_μB": 0, "highest_filled_orbital": {"eV": 0.7, "percent_on_the_guest": 22}, "lowest_empty_orbital": {"eV": 5.84, "percent_on_the_guest": 2}}}}, "HSE06": {"moments_and_shares": "Hirshfeld's and Voronoi's, in our DFT code", "nearest_atoms_of_the_replaced_atom_Å": {"N": [1.56, 1.56, 1.56, 1.56]}, "by_charge": {"+1": {"is_settled": false, "nearest_atoms_Å": {"N": [1.8, 1.8, 1.84, 1.84]}, "guest_off_its_site_Å": 0.03, "largest_move_of_a_host_atom_Å": 0.27, "the_cell's_moment_μB": 2, "moment_on_the_guest_μB": 0.2, "highest_filled_orbital": {"eV": -0.19, "percent_on_the_guest": 1}, "lowest_empty_orbital": {"eV": 0.65, "percent_on_the_guest": 11}}, "-1": {"is_settled": false, "nearest_atoms_Å": {"N": [1.81, 1.81, 1.81, 1.81]}, "guest_off_its_site_Å": 0.0, "largest_move_of_a_host_atom_Å": 0.25, "the_cell's_moment_μB": 0, "highest_filled_orbital": {"eV": 0.56, "percent_on_the_guest": 11}, "lowest_empty_orbital": {"eV": 6.67, "percent_on_the_guest": 1}}}}, "DD-RSH-CAM": {"moments_and_shares": "Hirshfeld's and Voronoi's, in our DFT code", "nearest_atoms_of_the_replaced_atom_Å": {"N": [1.56, 1.56, 1.56, 1.56]}, "by_charge": {"+1": {"is_settled": false, "nearest_atoms_Å": {"N": [1.8, 1.8, 1.85, 1.85]}, "guest_off_its_site_Å": 0.03, "largest_move_of_a_host_atom_Å": 0.27, "the_cell's_moment_μB": 2, "moment_on_the_guest_μB": 0.18, "highest_filled_orbital": {"eV": -0.24, "percent_on_the_guest": 0}, "lowest_empty_orbital": {"eV": 1.42, "percent_on_the_guest": 10}}, "-1": {"is_settled": false, "nearest_atoms_Å": {"N": [1.82, 1.82, 1.82, 1.82]}, "guest_off_its_site_Å": 0.0, "largest_move_of_a_host_atom_Å": 0.26, "the_cell's_moment_μB": 0, "highest_filled_orbital": {"eV": 0.47, "percent_on_the_guest": 9}, "lowest_empty_orbital": {"eV": 7.45, "percent_on_the_guest": 1}}}}}, "structure": {"host": {"relaxed_in": "r²SCAN", "relaxed_by": "our DFT code", "cell": {"a": 3.61}, "sites": [["B", "4a", 0, 0, 0], ["N", "4c", 0.25, 0.25, 0.25]], "starting_structure": "a measured one from the Crystallography Open Database"}, "defect_in_r²SCAN": {"supercell_vectors_Å": [[-7.219, 0.0, 7.219], [0.0, 7.219, 7.219], [-7.219, 7.219, 0.0]], "the_16_nearest_atoms_from_the_guest_by_charge_Å": {"+1, not settled": [["N", 1.05, -1.05, -1.03], ["N", -1.05, 1.05, -1.03], ["N", 1.05, 1.05, 1.06], ["N", -1.05, -1.05, 1.06], ["B", 1.83, -0.01, -1.82], ["B", -1.83, 0.01, -1.82], ["B", 0.01, -1.83, -1.82], ["B", -0.01, 1.83, -1.82], ["B", -1.83, -1.83, 0.01], ["B", 1.83, 1.83, 0.01], ["B", -1.83, 0.0, 1.84], ["B", 1.83, 0.0, 1.84], ["B", 0.01, 1.84, 1.84], ["B", -0.01, -1.84, 1.84], ["B", -1.84, 1.84, -0.01], ["B", 1.84, -1.84, -0.01]], "-1, not settled": [["N", 1.04, -1.05, -1.04], ["N", -1.04, 1.05, -1.04], ["N", 1.04, 1.04, 1.05], ["N", -1.04, -1.04, 1.05], ["B", 1.83, -0.03, -1.82], ["B", -1.82, 1.83, -0.03], ["B", 0.03, -1.83, -1.82], ["B", -1.83, 0.03, -1.82], ["B", -0.03, 1.83, -1.82], ["B", 1.83, -1.83, -0.03], ["B", -1.83, -0.03, 1.83], ["B", 1.83, 0.03, 1.83], ["B", -1.83, -1.83, 0.03], ["B", 1.83, 1.83, 0.03], ["B", 0.03, 1.83, 1.83], ["B", -0.03, -1.83, 1.83]]}}}, "notes": {"on all the methods": ["Charges from +3 to −3 were calculated, in a supercell of 128 atoms whose images lie 10.2 Å apart. There, at one mean-value k-point, away from Γ, VASP relaxed 35 defect structures with PBEsol, and then, with r²SCAN, the best at each charge that the defect held. A relaxation stops, often at its first step in the second functional, once it is predicted to gain under 4 meV more in the first or 8 meV in the second (16 after its first step), and that gain is counted. One that runs out of steps may have up to 50 meV left. The size correction (after Kumagai and Oba) uses a static permittivity of 6.9. Of the structures in PBEsol, 12 began from random distortions, at charges of +1, 0 and −1. Where PBEsol left other forms near the best there, the lowest few were relaxed in r²SCAN too. That stage found no clearly lower state that is counted.", "Only the nearest neighbours are listed, so longer bonds may be left out.", "Every value leaves out spin–orbit coupling, which in r²SCAN hardly changes the host's gap.", "The host was relaxed with its symmetry kept. On a coarser k-mesh that both codes took, VASP's gap with the supercell's PAW files differs from our DFT code's in HSE06 by −0.008 eV (−0.1%), and in DD-RSH-CAM by −0.005 eV (−0.1%).", "DD-RSH-CAM's share of exact exchange comes from the electronic permittivity in r²SCAN, and wasn't made self-consistent. Fitted to the screening in the random-phase approximation on r²SCAN's bands, its inverse range is 1.65 Å⁻¹.", "The search can still miss a lower structure. In 91 settled defects of a random sample, twelve further random starting structures at each charge that they held lowered the least energy at some Fermi level by over 0.1 eV in 11, in r²SCAN's first supercell. The median of those falls was 0.4 eV (17% of the gap), and the largest 1.9 eV. Counting unstable charges too, 27 of 424 states fell by over 0.1 eV. This record's values include no such further random structures.", "To scale any error here, 0.1 eV is 1.7% of this crystal's gap in HSE06. The tests and other runs of ours that the methods' notes cite mostly used earlier builds of the programs."], "on r²SCAN": ["Aligned by the mean electrostatic potential, HSE06's valence-band top lies 0.70 eV below r²SCAN's, and its conduction-band bottom 0.11 eV above r²SCAN's, whose gap is 4.98 eV with the supercell's settings. Unless it is said below, a deep level stays put while those edges move, so its depth changes by that edge's shift.", "With r²SCAN, VASP also relaxed the states that are stable or nearly so in a larger supercell, of 280 atoms whose images lie 13.0 Å apart, and corrected them likewise. That changed their energies by −0.03 eV at +1 and −0.23 eV at −1. The results include those changes, while the structures are the first cell's. Any other charge takes the change of the nearest one that was repeated. Counting from the valence-band top, the first cell alone gave (+1/−1) unsettled at 1.07 eV. A still larger cell might move the formation energy by up to as much again, either way.", "The level (0/−1) isn't settled: at a charge of 0, the search for a trapped hole found, as its lowest, one that has at most a quarter of its orbital on any one atom, and whose depth this method can't give. Such a carrier can still be a small polaron that one atom shares with its neighbours. By r²SCAN or r²SCAN+rVV10, with the self-interaction taken out, most that we examined had over two thirds of their orbital on seven atoms. Whatever that state's energy, the charges +1 and −1 cross 0.97 eV above the valence-band top and 4.82 eV below the conduction-band bottom, so the acceptor level is at least that deep.", "At a charge of −1, it has 4 N at 1.81 Å, where B had 4 N at 1.56 Å. At a charge of +1, with two unpaired electrons and 48% of the atoms' spin on four N and one Zn, it has 4 N at 1.81 Å, where B had 4 N at 1.56 Å.", "These further numbers aren't settled. A state at a charge of 0 isn't counted, since a carrier might trap itself more deeply. If it is counted, then by r²SCAN's own states, at +3, +2, +1, 0 and −1, (+1/0) lies 0.51 eV above the valence-band top, and (0/−1) lies 1.43 eV above the valence-band top. At a charge of 0 the search for a trapped hole found one that is bound by 1.57 eV, but only 23% of it lies on its leading atom. The distortion that traps the hole costs 0.36 eV, so that its light would peak at 3.86 eV.", "Whether a charge more positive than 0 is stable isn't known, since that turns on an energy that this method can't give.", "These numbers aren't settled, and are only for information. The charges that came out stable are +1 and −1. With the Fermi level at the valence-band top, the formation energy came out at 7.30 eV at a charge of +3, 5.87 eV at +2, 5.19 eV at +1 and 6.88 eV or less at 0. A bound isn't a run's energy, but that of the next charge with a weakly bound carrier added. Counted from the valence-band top, the runs put the level (+1/−1) at 0.97 eV.", "N₂ is taken as no richer than at 1000 K and 1 bar, and all else is at 0 K.", "The supercell's shape and volume were held, and the strain around this Zn reaches its images, so the formation energies may be too high or too low.", "HSE06 often makes so wide a gap too narrow, by a few tenths of an eV or, in the widest, by over 2 eV, so levels may lie further from one edge or both than is given, and one just inside the true gap may be missed. The edges' error also passes into the formation energies of charged states, and of those with a shallow or localised carrier.", "The chemical potentials rest on energies at 0 K in r²SCAN, by our DFT code, of the elements, the host and any competing phases, each relaxed within its symmetry and searched for lower magnetic states in small cells. Those phases were picked from lists of known and predicted crystals by earlier calculations and learned potentials' estimates, so one may have been missed. Unmeasured cells that seem to be only the host with a little of the guest weren't counted."], "on HSE06": ["Our DFT code then relaxed the perfect cell and six of the defect's structures in HSE06, on the same lattice. The perfect cell's atoms hardly moved. The valence-band top is the perfect cell's highest level, moved by HSE06's step from its k-point to the true top, and the gap of 5.8 eV is HSE06's by our DFT code.", "At each structure's end our DFT code searched for a lower electronic state, with the net spin free. The atoms were held in that search, so it can miss a state that is lower only once they have moved. At a charge of +3 it found a state 0.13 eV lower, with a net moment of 2.0 μB, which isn't counted, since a carrier is in a band or a wide orbital there, which gains too much by exchange with itself in so small a cell.", "At a charge of +2 the defect was also relaxed from the structure and spin that it has in DD-RSH-CAM, which gave the state that counts, whose gain on relaxing is from there.", "With r²SCAN, VASP also relaxed the states that are stable or nearly so in a larger supercell, of 280 atoms whose images lie 13.0 Å apart, and corrected them likewise. That changed their energies by −0.03 eV at +1 and −0.23 eV at −1. HSE06 wasn't run in that cell, and its energies at those charges are given the same changes. Any other charge takes the change of the nearest one that was repeated.", "As the Fermi level rises through the gap, the defect's charge seems to go from +1 to −1. (+1/−1) isn't settled: at a charge of 0, the search for a trapped hole found, as its lowest, one that has at most a quarter of its orbital on any one atom, and whose depth this method can't give. Such a carrier can still be a small polaron that one atom shares with its neighbours. By r²SCAN or r²SCAN+rVV10, with the self-interaction taken out, most that we examined had over two thirds of their orbital on seven atoms. Whatever that state's energy, the charges +1 and −1 cross 0.52 eV above the valence-band top and 5.27 eV below the conduction-band bottom, so the acceptor level is at least that deep. The charge of +1 may not be stable at all, since the state at a charge of 0 may lie lower.", "Counting from the valence-band top, the study from r²SCAN's energies, in the same gap, has (+1/−1) unsettled at 0.97 eV. Not all of that study's levels are settled.", "At a charge of −1, it has 4 N at 1.81 Å, where B had 4 N at 1.56 Å. At a charge of +1, with two unpaired electrons and 55% of the atoms' spin on four N and one Zn, it has 4 N at 1.80 to 1.84 Å, where B had 4 N at 1.56 Å.", "The defect's own relaxation in HSE06 gained 0.01 eV at +3, 0.01 eV at +2, 0.03 eV at +1 and 0.00 eV at −1.", "These further numbers aren't settled. A state at a charge of 0 isn't counted, since a carrier is held only weakly or loosely, and a distortion that wasn't calculated might trap it. If it is counted, then by HSE06's own states, at +3, +2, +1, 0 and −1, (+1/0) lies 0.07 eV above the valence-band top, and (0/−1) lies 0.97 eV above the valence-band top.", "HSE06 often makes so wide a gap too narrow, by a few tenths of an eV or, in the widest, by over 2 eV, so levels may lie further from one edge or both than is given, and one just inside the true gap may be missed.", "The search can miss holes that are trapped on separate anions, and the hybrid was given a further start for them only where its notes say so, on one choice of atoms. So a state with several holes may lie lower than any here, by some tenths of an eV or more, which would move or add levels on the valence band's side."], "on DD-RSH-CAM": ["Our DFT code then relaxed the perfect cell and six of the defect's structures in DD-RSH-CAM, on the same lattice. The perfect cell's atoms hardly moved. The valence-band top is the perfect cell's highest level, moved by DD-RSH-CAM's step from its k-point to the true top, and the gap of 6.5 eV is DD-RSH-CAM's by our DFT code. DD-RSH-CAM's share of exact exchange falls from 100% at short range to 22% at long range, which is the inverse of the crystal's electronic permittivity, and is half way between at 0.3 Å.", "At each structure's end our DFT code searched for a lower electronic state, with the net spin free. The atoms were held in that search, so it can miss a state that is lower only once they have moved. At a charge of +3 it found a state 0.39 eV lower, with a net moment of 2.0 μB, which isn't counted, since a carrier is in a band or a wide orbital there, which gains too much by exchange with itself in so small a cell.", "With r²SCAN, VASP also relaxed the states that are stable or nearly so in a larger supercell, of 280 atoms whose images lie 13.0 Å apart, and corrected them likewise. That changed their energies by −0.03 eV at +1 and −0.23 eV at −1. DD-RSH-CAM wasn't run in that cell, and its energies at those charges are given the same changes. Any other charge takes the change of the nearest one that was repeated.", "As the Fermi level rises through the gap, the defect's charge seems to go from +1 to −1. (+1/−1) isn't settled: at a charge of 0, the search for a trapped hole found, as its lowest, one that has at most a quarter of its orbital on any one atom, and whose depth this method can't give. Such a carrier can still be a small polaron that one atom shares with its neighbours. By r²SCAN or r²SCAN+rVV10, with the self-interaction taken out, most that we examined had over two thirds of their orbital on seven atoms. Whatever that state's energy, the charges +1 and −1 cross 0.88 eV above the valence-band top and 5.66 eV below the conduction-band bottom, so the acceptor level is at least that deep. The charge of +1 may not be stable at all, since the state at a charge of 0 may lie lower.", "Counting from the valence-band top, the study from r²SCAN's energies, in HSE06's gap of 5.8 eV, has (+1/−1) unsettled at 0.97 eV. Not all of that study's levels are settled.", "At a charge of −1, it has 4 N at 1.82 Å, where B had 4 N at 1.56 Å. At a charge of +1, with two unpaired electrons and 46% of the atoms' spin on two N and one Zn, it has 4 N at 1.80 to 1.85 Å, where B had 4 N at 1.56 Å.", "The defect's own relaxation in DD-RSH-CAM gained 0.04 eV at +3, 0.21 eV at +2, 0.07 eV at +1 and 0.01 eV at −1.", "These further numbers aren't settled. A state at a charge of 0 isn't counted, since a carrier is held only weakly or loosely, and a distortion that wasn't calculated might trap it. If it is counted, then by DD-RSH-CAM's own states, at +3, +2, +1, 0 and −1, (+1/0) lies 0.46 eV above the valence-band top, and (0/−1) lies 1.31 eV above the valence-band top.", "The search can miss holes that are trapped on separate anions, and the hybrid was given a further start for them only where its notes say so, on one choice of atoms. So a state with several holes may lie lower than any here, by some tenths of an eV or more, which would move or add levels on the valence band's side."]}, "run_times": ["HSE06 single point, with a search for lower states, in our DFT code (128 atoms): 197 s on 8 vCPUs (AMD EPYC).", "HSE06 relaxation, with a search for lower states, in our DFT code, 7 runs (128 atoms): 89 to 8,320 s each on 8 vCPUs (AMD EPYC, Intel Xeon).", "HSE06 band edges of the host in our DFT code (2 atoms): 5 s on 16 vCPUs (AMD EPYC).", "DD-RSH-CAM single point, with a search for lower states, in our DFT code (128 atoms): 286 s on 8 vCPUs (Intel Xeon).", "DD-RSH-CAM relaxation, with a search for lower states, in our DFT code, 7 runs (128 atoms): 183 to 5,446 s each on 8 vCPUs (AMD EPYC, Intel Xeon).", "DD-RSH-CAM band edges of the host in our DFT code (2 atoms): 8 s on 16 vCPUs (AMD EPYC).", "HSE06 single point of a reference in our DFT code, 2 runs (2 to 12 atoms): 19 to 49 s each on 8 vCPUs (AMD EPYC).", "r²SCAN single point, with a search for lower states, in our DFT code, 3 runs (128 atoms): 85 to 142 s each on 8 vCPUs (AMD EPYC, Intel Xeon).", "r²SCAN single point of a reference in our DFT code, 2 runs (2 to 12 atoms): 3 to 8 s each on 8 vCPUs (AMD EPYC)."]}